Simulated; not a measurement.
{"material": "amorphous SiO₂/largely crystalline HfO₂ with an oxide layer of 75% Sc and 25% Mo", "family": "dipole layers between amorphous silica and largely crystalline hafnia", "design": {"dopant": "Sc", "codopant": "Mo", "share": 25}, "added_cations_1e14_per_cm2": {"Mo": 1.81, "Sc": 5.44}, "method": "Learned potentials made this structure. NEP89 quenched the two films, and PET-MAD relaxed them, and then, with every mass set to 25 u, melted the middle of the stack at 5000 K, held it at 3200 K for 4.5 ps, cooled it to 1400 K in 9 ps and then to 100 K, and relaxed it. r²SCAN at 500 eV (PAW, Γ point, dipole correction) then relaxed it for up to 12 steps, towards 0.12 eV/Å. Atoms tagged 0 stayed where the potentials put them, and those tagged 2 moved as one body. The undoped stacks' and crystalline oxides' values were calculated beforehand in the DFT code, with the same PAW files. A threshold shift is the vacuum step of a blank, which is the same stack with a layer of HfO₂, less this stack's.", "check_against_measurements": "This method missed its check: for six elements, differences between mean shifts were 0.32 V off, where 0.25 was allowed and predicting no change gives 0.44. That supports a large change's direction, and not its size. The other quantities are unchecked. No measured shift was compared for Mo. Measured with Sc alone, in other stacks: −0.05 V for a whole film of its oxide, with fixed charge taken out (Adachi et al., ECS Transactions 11(4), 157, 2007).", "limits": "There is no silicon channel, gate metal or fixed charge, and the layer was put at the interface by hand. The potentials have no explicit long-range electrostatics. PET-MAD's energies favour large dipoles more than r²SCAN's do, so it probably exaggerates differences between layers. The slab's free faces can set its gap. The melt's height is fixed by an assumed volume for each oxide, which the added thickness mostly repeats.", "note": "This is one small glass. Its step scatters from glass to glass by 0.6 to 1.2 V, depending on the layer, so only the mean of many is a prediction. A state's shares are as the DFT code divides it among the atoms, and another division would give other shares.", "zero_of_the_shifts": "The blank only adds HfO₂ to HfO₂, which should shift nothing, yet its vacuum step lies 0.26 ± 0.05 V from that of the stack with no layer, for an unknown cause. So the zero of these shifts is unsure by about that much, and those from the blank were mostly more negative than the measured ones. This layer's mean shift is negative from the blank and positive from the stack with no layer, so the calculation doesn't show which way it moves a threshold.", "threshold_shift_of_all_cells_V": {"mean": -0.052, "standard_error": 0.078, "cells": 125, "mean_from_the_stack_with_no_layer": 0.204}, "r2SCAN": {"vacuum_step_hafnia_less_silica_eV": -2.597, "slab_gap_eV": 2.503, "highest_filled_state_shares": {"O": 0.95, "Si": 0.03, "Hf": 0.0, "Sc": 0.02, "Mo": 0.0}, "lowest_empty_state_shares": {"O": 0.39, "Si": 0.0, "Hf": 0.01, "Sc": 0.07, "Mo": 0.54}, "threshold_shift_V": 1.202, "largest_force_left_eV_per_angstrom": 1.179, "dopants": {"Mo": {"effective_coordination_number": 3.67, "oxygen_bond_angstrom": 1.765, "share_of_its_oxygens_on_Si": 0.0, "share_of_its_oxygens_on_Hf": 0.25}, "Sc": {"effective_coordination_number": 4.81, "oxygen_bond_angstrom": 2.05, "share_of_its_oxygens_on_Si": 0.35, "share_of_its_oxygens_on_Hf": 0.62}}, "Si_O_Si_bridges": 42, "oxygens_on_one_Si": 12, "O_O_bonds": 0}, "structure_from_the_learned_potentials": {"cell_angstrom": [10.5, 10.5, 29.0], "elements": "O O Si O Si O O O O O Si Si O O O O O O O Si O O Si O O O O O Si O O O O Si O Si O Si O O Si O O O Si O O O Si O Si Si Si Si Si O O O O O O O O O Si Si Si Si O Si O Si O O O Hf O O O O O O O Hf Hf O O O O O Hf Hf O O O O O O Hf Hf O O Hf O Hf O O Hf Hf O Hf Hf O O Hf O Hf O O Hf O O O O O O Hf O Hf O O Hf O O O Hf O Hf Hf O O Hf Hf O Sc O O O O O Sc O O Sc O Sc O Sc O Mo O O O O O Sc Mo", "tags": "11101100100001111100010011001010101110101001101101000000001100000111111121221212111222211121221111211111122112211222122221212222112211121122211211111111111111111111111", "positions_angstrom": [[2.172, 3.731, 11.944], [10.139, 4.207, 9.164], [2.317, 0.481, 9.319], [2.556, 7.418, 8.578], [2.311, 2.135, 11.698], [6.661, 4.662, 14.499], [2.048, 0.667, 7.751], [3.734, 3.728, 5.817], [1.604, 9.576, 9.701], [0.396, 8.59, 7.533], [4.088, 7.032, 8.228], [5.14, 9.681, 6.699], [4.251, 5.845, 7.14], [3.97, 2.002, 11.705], [5.01, 10.128, 11.76], [6.508, 7.359, 14.508], [0.178, 7.353, 9.831], [0.854, 5.902, 11.905], [7.866, 5.01, 7.428], [4.957, 4.532, 6.502], [5.914, 10.472, 7.9], [8.159, 0.083, 9.293], [1.022, 4.642, 8.391], [4.654, 8.32, 7.438], [6.284, 1.558, 10.352], [6.438, 8.823, 10.024], [7.579, 8.41, 7.729], [7.849, 2.363, 8.168], [7.286, 6.028, 14.957], [9.134, 9.117, 5.657], [9.731, 10.032, 14.264], [1.551, 3.405, 7.479], [7.354, 4.34, 9.743], [1.189, 8.236, 8.882], [7.27, 9.279, 12.591], [10.135, 6.721, 11.254], [5.479, 7.463, 11.936], [7.139, 3.821, 8.248], [3.287, 6.179, 11.54], [9.204, 5.132, 5.285], [2.094, 5.178, 11.22], [6.347, 9.361, 5.623], [3.873, 10.435, 6.026], [2.049, 4.972, 9.588], [6.066, 8.914, 11.598], [7.524, 7.031, 5.542], [5.419, 4.812, 11.777], [1.755, 1.704, 10.222], [2.306, 0.413, 6.167], [3.917, 0.481, 9.58], [7.704, 5.474, 5.88], [7.001, 9.549, 8.723], [0.225, 5.644, 5.673], [2.143, 3.384, 5.937], [7.676, 8.526, 6.104], [5.615, 3.677, 7.719], [6.231, 4.824, 5.473], [2.024, 1.841, 5.434], [4.894, 6.508, 9.538], [8.795, 2.521, 10.63], [0.423, 7.21, 5.217], [0.58, 5.734, 7.267], [1.295, 9.807, 5.502], [1.266, 4.502, 5.108], [0.193, 8.676, 5.942], [4.863, 6.18, 11.159], [8.908, 4.151, 10.228], [7.792, 1.622, 9.663], [9.042, 5.493, 11.125], [5.653, 1.419, 15.675], [5.154, 10.383, 15.629], [4.853, 0.941, 10.832], [9.219, 6.917, 22.057], [2.142, 8.095, 18.1], [7.47, 9.669, 23.83], [5.722, 8.38, 23.451], [2.048, 9.309, 15.174], [2.224, 4.397, 21.867], [3.92, 5.54, 20.256], [3.974, 1.987, 23.889], [0.213, 1.09, 16.285], [3.969, 7.446, 16.334], [5.95, 8.18, 17.988], [9.226, 3.138, 23.455], [0.471, 0.553, 22.356], [5.728, 4.388, 21.87], [0.475, 1.987, 23.884], [3.686, 4.356, 15.119], [9.115, 0.066, 18.127], [7.558, 0.288, 20.214], [9.22, 8.381, 23.449], [9.214, 9.293, 19.793], [3.967, 9.671, 23.825], [7.471, 7.229, 23.877], [3.922, 0.295, 20.238], [4.021, 8.292, 19.85], [4.669, 2.249, 16.747], [7.586, 5.518, 20.104], [7.471, 5.798, 22.35], [7.529, 1.429, 18.503], [7.41, 8.251, 20.034], [2.237, 2.854, 17.807], [5.726, 9.4, 19.773], [4.072, 3.056, 19.634], [2.244, 9.402, 19.741], [3.969, 7.231, 23.877], [3.972, 4.426, 23.822], [2.262, 4.217, 19.698], [0.422, 1.433, 18.315], [0.467, 9.672, 23.821], [3.97, 5.8, 22.35], [7.428, 6.807, 18.459], [7.189, 3.056, 19.595], [7.476, 1.985, 23.892], [3.972, 0.553, 22.363], [0.473, 4.428, 23.818], [0.561, 6.841, 18.606], [5.725, 9.639, 21.872], [2.222, 6.919, 22.053], [5.726, 3.135, 23.457], [2.224, 1.667, 22.068], [2.484, 1.912, 15.102], [5.721, 6.913, 22.06], [0.394, 0.272, 20.085], [2.219, 9.643, 21.867], [9.224, 4.392, 21.867], [2.224, 3.139, 23.453], [5.725, 1.664, 22.075], [3.896, 1.449, 18.446], [9.217, 2.606, 18.232], [9.222, 1.667, 22.071], [7.473, 0.55, 22.364], [0.5, 5.495, 20.219], [9.615, 7.848, 12.242], [5.692, 0.453, 18.431], [2.22, 8.383, 23.446], [2.27, 5.538, 18.213], [5.663, 4.37, 19.809], [0.471, 5.802, 22.345], [7.476, 4.425, 23.825], [9.216, 9.642, 21.87], [9.317, 4.083, 19.666], [8.52, 8.434, 13.791], [0.472, 7.232, 23.872], [9.811, 5.506, 16.024], [0.901, 4.17, 15.671], [5.653, 2.11, 14.245], [0.528, 8.252, 20.086], [9.236, 7.802, 18.355], [9.659, 5.256, 18.077], [3.958, 6.853, 18.421], [0.567, 6.972, 16.427], [7.848, 9.068, 15.771], [5.865, 8.635, 15.951], [7.205, 1.42, 16.403], [5.203, 3.871, 13.509], [1.551, 1.258, 12.789], [8.864, 0.205, 15.987], [8.844, 6.328, 14.419], [2.482, 3.394, 15.946], [0.611, 2.986, 19.78], [2.243, 6.731, 14.367], [2.245, 0.314, 18.247], [5.643, 5.612, 18.299], [7.707, 5.994, 16.559], [1.042, 0.44, 14.471], [2.246, 7.663, 15.752]]}, "structure_after_r2SCAN": {"cell_angstrom": [10.5, 10.5, 29.0], "elements": "O O Si O Si O O O O O Si Si O O O O O O O Si O O Si O O O O O Si O O O O Si O Si O Si O O Si O O O Si O O O Si O Si Si Si Si Si O O O O O O O O O Si Si Si Si O Si O Si O O O Hf O O O O O O O Hf Hf O O O O O Hf Hf O O O O O O Hf Hf O O Hf O Hf O O Hf Hf O Hf Hf O O Hf O Hf O O Hf O O O O O O Hf O Hf O O Hf O O O Hf O Hf Hf O O Hf Hf O Sc O O O O O Sc O O Sc O Sc O Sc O Mo O O O O O Sc Mo", "tags": "11101100100001111100010011001010101110101001101101000000001100000111111121221212111222211121221111211111122112211222122221212222112211121122211211111111111111111111111", "positions_angstrom": [[1.825, 3.7, 11.888], [10.155, 4.139, 9.123], [2.303, 0.464, 9.308], [2.556, 7.418, 8.578], [2.276, 2.182, 11.584], [7.088, 4.679, 14.542], [2.048, 0.667, 7.751], [3.734, 3.728, 5.817], [1.592, 9.564, 9.723], [0.396, 8.59, 7.533], [4.088, 7.032, 8.228], [5.14, 9.681, 6.699], [4.251, 5.845, 7.14], [3.935, 2.182, 11.548], [5.051, 10.295, 11.805], [6.81, 7.363, 14.441], [0.149, 7.297, 9.722], [1.148, 6.228, 11.833], [7.866, 5.01, 7.428], [4.957, 4.532, 6.502], [5.914, 10.472, 7.9], [8.157, 0.077, 9.302], [1.022, 4.642, 8.391], [4.654, 8.32, 7.438], [6.269, 1.627, 10.296], [6.412, 8.875, 10.049], [7.579, 8.41, 7.729], [7.849, 2.363, 8.168], [7.665, 6.087, 14.918], [9.134, 9.117, 5.657], [10.001, 10.034, 14.154], [1.551, 3.405, 7.479], [7.442, 4.369, 9.734], [1.189, 8.236, 8.882], [7.258, 9.306, 12.6], [10.238, 6.71, 11.188], [5.251, 7.637, 11.924], [7.139, 3.821, 8.248], [3.599, 5.641, 11.63], [9.204, 5.132, 5.285], [2.155, 5.139, 11.206], [6.347, 9.361, 5.623], [3.873, 10.435, 6.026], [2.06, 4.998, 9.579], [6.016, 9.014, 11.618], [7.524, 7.031, 5.542], [5.955, 5.14, 11.829], [1.719, 1.724, 10.128], [2.306, 0.413, 6.167], [3.898, 0.452, 9.608], [7.704, 5.474, 5.88], [7.001, 9.549, 8.723], [0.225, 5.644, 5.673], [2.143, 3.384, 5.937], [7.676, 8.526, 6.104], [5.615, 3.677, 7.719], [6.231, 4.824, 5.473], [2.024, 1.841, 5.434], [4.893, 6.536, 9.558], [8.804, 2.482, 10.635], [0.423, 7.21, 5.217], [0.58, 5.734, 7.267], [1.295, 9.807, 5.502], [1.266, 4.502, 5.108], [0.193, 8.676, 5.942], [5.012, 6.226, 11.174], [8.978, 4.096, 10.228], [7.794, 1.615, 9.648], [9.309, 5.342, 11.211], [6.003, 1.545, 15.482], [5.47, 10.519, 15.512], [4.838, 1.037, 10.798], [9.625, 7.07, 21.903], [2.547, 8.236, 17.984], [7.875, 9.823, 23.676], [6.128, 8.534, 23.297], [2.443, 9.446, 15.149], [2.63, 4.55, 21.713], [4.322, 5.695, 20.11], [4.379, 2.14, 23.735], [0.532, 1.183, 16.134], [4.341, 7.51, 16.205], [6.269, 8.34, 17.871], [9.632, 3.291, 23.301], [0.877, 0.706, 22.202], [6.133, 4.542, 21.716], [0.881, 2.14, 23.73], [4.063, 4.467, 14.952], [9.473, 0.198, 17.978], [7.948, 0.467, 20.066], [9.626, 8.535, 23.295], [9.609, 9.444, 19.64], [4.372, 9.824, 23.671], [7.876, 7.382, 23.723], [4.312, 0.47, 20.081], [4.41, 8.459, 19.747], [4.997, 2.39, 16.532], [7.988, 5.686, 19.953], [7.877, 5.951, 22.197], [7.916, 1.581, 18.332], [7.79, 8.435, 19.888], [2.606, 2.975, 17.604], [6.1, 9.583, 19.618], [4.48, 3.224, 19.415], [2.63, 9.554, 19.592], [4.374, 7.384, 23.723], [4.377, 4.58, 23.668], [2.663, 4.361, 19.539], [0.806, 1.57, 18.139], [0.873, 9.825, 23.667], [4.376, 5.953, 22.197], [7.785, 6.997, 18.33], [7.574, 3.222, 19.404], [7.881, 2.138, 23.738], [4.378, 0.706, 22.209], [0.879, 4.581, 23.664], [0.961, 6.987, 18.472], [6.131, 9.793, 21.718], [2.628, 7.073, 21.899], [6.132, 3.288, 23.303], [2.63, 1.82, 21.914], [2.82, 2.009, 14.842], [6.127, 7.066, 21.906], [0.778, 0.429, 19.927], [2.625, 9.796, 21.713], [9.629, 4.545, 21.713], [2.63, 3.292, 23.299], [6.13, 1.817, 21.921], [4.27, 1.596, 18.26], [9.61, 2.743, 18.086], [9.628, 1.821, 21.917], [7.879, 0.703, 22.21], [0.905, 5.647, 20.079], [9.606, 7.878, 12.062], [6.071, 0.634, 18.278], [2.626, 8.536, 23.292], [2.677, 5.68, 18.075], [6.067, 4.528, 19.658], [0.876, 5.955, 22.191], [7.882, 4.579, 23.671], [9.621, 9.796, 21.716], [9.729, 4.228, 19.496], [8.674, 8.512, 13.658], [0.878, 7.385, 23.719], [10.224, 5.604, 15.88], [1.284, 4.271, 15.492], [5.988, 2.216, 14.042], [0.92, 8.408, 19.952], [9.63, 7.926, 18.235], [10.133, 5.363, 17.92], [4.353, 7.015, 18.314], [0.973, 7.089, 16.292], [8.108, 9.153, 15.698], [6.145, 8.748, 15.812], [7.546, 1.563, 16.23], [5.622, 4.059, 13.439], [1.684, 1.17, 12.652], [9.175, 0.272, 15.838], [9.193, 6.445, 14.34], [2.856, 3.464, 15.729], [1.019, 3.136, 19.61], [2.624, 6.927, 14.177], [2.631, 0.454, 18.092], [6.034, 5.771, 18.159], [8.128, 6.117, 16.501], [1.32, 0.454, 14.363], [2.63, 7.772, 15.617]]}, "run_times": ["melt and quench of 2 cells with the learned potential PET-MAD, 64 runs (167 atoms): 2,486 to 5,265 s each on 4 vCPUs (AMD EPYC, Intel Xeon).", "r²SCAN relaxation, 127 runs (167 atoms): 100 to 968 s each on 16 vCPUs (AMD EPYC, Intel Xeon).", "HSE06 single point, 4 runs (167 atoms): 435 to 449 s each on 16 vCPUs (AMD EPYC)."]}